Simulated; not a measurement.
{"formula": "TlMgAlCl6", "space_group": "P312", "property": "band gap", "method": {"name": "HSE06, without phonons or spin–orbit coupling, but for the values that name the coupling", "program": "dft", "known_error": "In our tests on ten halides of Tl or Pb, HSE06 without spin–orbit coupling missed the measured gap by 0.3 eV on average, either way."}, "notes": ["HSE06's band edges were sought on its k-mesh, at points where the ground state's bands lie at or near their edges, and where its own levels pointed to a narrower gap. So a place that symmetry doesn't fix is usually taken from those bands, and is only rough.", "The change that spin–orbit coupling makes to the gap is from HSE06 made self-consistent with it.", "In our tests on five halides of Tl or Pb, HSE06's gap with the coupling was 0.4 to 1.0 eV narrower than the measured one.", "Coordinates of k are in the reciprocal axes of the conventional cell."], "structure": {"cell": {"a": 6.27, "c": 7.025}, "sites": [["Tl", "1a", 0, 0, 0], ["Mg", "1d", "1/3", "2/3", 0.5], ["Al", "1f", "2/3", "1/3", 0.5], ["Cl", "6l", 0.3773, 0.0186, 0.6931]], "relaxed_in": "r²SCAN+rVV10", "starting_structure": "a calculated one from the Alexandria database"}, "values": {"band_gap_eV": 5.4, "gap_type": "indirect, but nearly direct", "valence_top_at": "near k = (0.67, −0.33, 0.17)", "conduction_bottom_at": "near k = (0.64, −0.32, 0.28)", "least_direct_gap_eV": 5.42, "least_direct_gap_at": "near k = (0.67, −0.33, 0.22)", "band_gap_with_spin_orbit_eV": 4.92, "gap_type_with_spin_orbit": "direct, or nearly so", "least_direct_gap_with_spin_orbit_eV": 4.92}, "ground_state": {"method": "r²SCAN+rVV10", "program": "dft", "energy_above_hull_meV_per_atom": 53, "band_gap_eV": 4.83, "band_gap_with_spin_orbit_eV": 4.32, "magnetic_order": "none"}, "notes_on_the_results": {"notes": ["At their nearest, the two edges' k-points lie 0.11 Å⁻¹ apart."]}, "run_times": {"this_property": ["HSE06 single point with band energies, 2 runs (9 atoms, 3×3×3 k-mesh): 13 s (bands at 6 k-points) and 23 s (bands at 4 k-points) on 16 vCPUs.", "HSE06+SOC single point with band energies (9 atoms, 3×3×3 k-mesh, bands at 4 k-points): 3.6 min on 16 vCPUs (Intel Xeon).", "Together these used 68 vCPU-minutes."]}}